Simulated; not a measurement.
{"formula": "Rb2LiCdBr5", "space_group": "Cmc2_1", "property": "orbital make-up of the electronic states", "method": {"name": "r²SCAN+rVV10, with Löwdin's projections of the states", "program": "our DFT code", "known_error": "In our tests on 61 crystals, our DFT code and VASP agreed within 0.05 eV on a centre and 1 point on a share nine times in ten, but another choice of orbitals often changes a share by 10 to 60% of itself, and typically moves a centre by 0.1 eV, or by 0.3 for an early metal's d and 0.7 for a metal's p."}, "notes": ["Our DFT code projects the states on free atoms' orbitals, made orthogonal by Löwdin's method, and our own script averages over energy, so counts and shares are approximate.", "A shell's centre is the mean energy of the middle 80% of its filled states, over all its element's atoms, and its marks are the means around their 10% and 90% points. Its count includes its share of the bonds, so a formally empty shell has one too.", "In our tests against measurement (in arXiv:1505.05245 and arXiv:2007.11150), r²SCAN put the d states of Zn and Cd 1.6 to 3.2 eV too high.", "Energies are from the valence-band top, and states are counted down to −17 eV. A shell may have gaps between its marks, so its centre is a mean and needn't be a level. Weight in a distant band can pull a mark far out, and the centre too.", "The shares of the highest filled and the lowest empty state are means over any states that are degenerate with them. Those within 0.3 eV can differ, since a flatter band nearby can outweigh that state.", "These states are calculated without spin–orbit coupling, which would split Br 4p and Rb 4p.", "The remaining notes are on the crystal's structure and ground state.", "The gap of a halide in r²SCAN+rVV10 is typically 25 to 35% too narrow, by our tests."], "caution": "Some of these results are doubtful; see the notes after them.", "values": {"filled_shells": {"Rb 4p": {"electrons_per_atom": 6.0, "centre_eV": -8.91, "lower_mark_eV": -9.1, "upper_mark_eV": -8.8}, "Cd 4d": {"electrons_per_atom": 10.0, "centre_eV": -7.07, "lower_mark_eV": -7.2, "upper_mark_eV": -7.0}, "Br 4p": {"electrons_per_atom": 5.7, "centre_eV": -1.05, "lower_mark_eV": -2.5, "upper_mark_eV": -0.3}}, "shares_within_0.3_eV_of_the_valence_band_top_percent": {"Br 4p": 98, "Cd 4d": 1, "the rest": 2}, "shares_within_0.3_eV_of_the_conduction_band_bottom_percent": {"Br 4p": 20, "the rest": 80}, "shares_of_the_highest_filled_state_percent": {"Br 4p": 99, "the rest": 1}, "shares_of_the_lowest_empty_state_percent": {"Br 4p": 17, "the rest": 83}}, "structure": {"cell": {"a": 4.309, "b": 19.371, "c": 13.558}, "sites": [["Rb", "4a", 0, 0.1097, 0], ["Rb", "4a", 0, 0.1292, 0.3796], ["Li", "4a", 0, 0.4355, 0.2444], ["Cd", "4a", 0, 0.2087, 0.6681], ["Br", "4a", 0, 0.067, 0.6462], ["Br", "4a", 0, 0.2847, 0.0321], ["Br", "4a", 0, 0.3076, 0.3095], ["Br", "4a", 0, 0.346, 0.6868], ["Br", "4a", 0, 0.4999, 0.398]], "relaxed_in": "r²SCAN+rVV10", "starting_structure": "a calculated one from the Alexandria database"}, "ground_state": {"method": "r²SCAN+rVV10", "program": "our DFT code", "energy_above_hull_meV_per_atom": 17, "magnetic_order": "none"}, "notes_on_the_results": {"notes": ["The highest energy at which Rb 4p holds most of the states is −8.72 eV, and the next band begins 1.45 eV above that.", "The rest of the states lies in shells that aren't named, such as most elements' outer s, or in no orbital, as between the atoms. At the conduction-band bottom it is so large that the named shells are a poor description. Most metals' empty p shells aren't projected on, so their neighbours' counts and shares take in part of that weight."]}, "run_times": {"this_property": ["Our DFT code, r²SCAN+rVV10 single point with density of states (18 atoms, 108 k-points, 676-point k-mesh for the density of states): 3.0 min on 16 vCPUs (Intel Xeon)."]}}